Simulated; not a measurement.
{"formula": "SrTaO2N", "space_group": "I4/mcm", "property": "phonon spectrum", "method": {"name": "harmonic phonons by finite displacements in r²SCAN", "program": "Our DFT code for the forces and phonopy 4.13 for the interpolation, with our own scripts for the force constants and sums", "known_error": "In our tests of r²SCAN, 11 of 136 crystals with a measured structure had an imaginary mode, and in 7 crystals whose lowest mode was at 20i to 73i cm⁻¹, VASP's lay within 9 cm⁻¹ of it."}, "notes": ["The force constants are from frozen waves at 4 distinct wavevectors, on a superlattice that is at least 11 Å across.", "The LO–TO splitting is from Born charges and ε∞ found by perturbation theory in our DFT code with r²SCAN.", "The zone's boundary is listed only where a wave doubles the cell.", "The dispersion's lines are in the reciprocal axes of the conventional cell, and run from Γ up to the wave that doubles the primitive cell. A point with * is interpolated, which is least sure for the lowest branches, and can make a real mode imaginary. At ζ = 0 the longitudinal modes have their shift for that direction.", "A negative frequency is an imaginary one.", "Wavevectors q are in the reciprocal axes of the conventional cell.", "The values leave out spin–orbit coupling.", "The remaining notes are on the crystal's structure and ground state.", "A real form can lie above another if it is made at high pressure or temperature. DFT can also misrank two forms, as r²SCAN puts rutile above anatase, and hcp Co above bcc.", "The gap in r²SCAN is typically 20 to 30% too narrow, by our tests."], "caution": "Some of these results are doubtful; see the notes after them.", "structure": {"cell": {"a": 5.621, "c": 8.191}, "sites": [["Sr", "4b", 0, 0.5, 0.25], ["Ta", "4c", 0, 0, 0], ["O", "8h", 0.2026, 0.7026, 0], ["N", "4a", 0, 0, 0.25]], "relaxed_in": "r²SCAN", "starting_structure": "a calculated one from the Materials Project"}, "values": {"has_imaginary_modes": true, "most_imaginary_frequency_cm-1": -256, "most_imaginary_at": "Γ", "highest_frequency_cm-1": 917, "optical_frequencies_at_gamma_cm-1": [-256, -44, -44, 138, 138, 141, 141, 159, 163, 163, 178, 222, 222, 229, 248, 266, 266, 326, 425, 481, 481, 549, 561, 562, 562, 581, 916], "frequencies_at_zone_boundary_cm-1": {"q = (1/2, 1/2, 0)": [-176, 55, 88, 108, 113, 114, 117, 121, 135, 167, 180, 183, 188, 227, 233, 297, 316, 326, 362, 366, 387, 399, 458, 503, 509, 512, 549, 587, 790, 899], "q = (0, 0, 1)": [-124, 78, 78, 94, 94, 116, 116, 129, 162, 188, 188, 197, 212, 252, 252, 352, 352, 354, 360, 360, 390, 390, 437, 448, 465, 529, 529, 608, 835, 885], "q = (1/2, 0, 1/2)": [94, 94, 104, 104, 110, 110, 173, 173, 180, 180, 199, 199, 228, 228, 245, 245, 259, 259, 369, 369, 413, 413, 474, 474, 569, 569, 572, 572, 853, 853]}, "dispersion_cm-1": {"(ζ, 0, 0)": {"ζ = 0": [-256, -44, 0, 0, 0, 138, 138, 138, 141, 159, 163, 163, 178, 221, 222, 229, 248, 253, 266, 326, 425, 440, 481, 481, 549, 561, 562, 581, 731, 916], "ζ = 1/2*": [-148, 76, 105, 113, 117, 120, 132, 167, 176, 184, 207, 211, 211, 246, 250, 257, 270, 309, 329, 346, 377, 451, 460, 491, 541, 564, 575, 586, 792, 910], "ζ = 1": [-124, 78, 78, 94, 94, 116, 116, 129, 162, 188, 188, 197, 212, 252, 252, 352, 352, 354, 360, 360, 390, 390, 437, 448, 465, 529, 529, 608, 835, 885]}, "(ζ, ζ, 0)": {"ζ = 0": [-256, -44, 0, 0, 0, 138, 138, 138, 141, 159, 163, 163, 178, 221, 222, 229, 248, 253, 266, 326, 425, 440, 481, 481, 549, 561, 562, 581, 731, 916], "ζ = 1/4*": [-201, 55, 91, 108, 123, 127, 129, 137, 140, 161, 162, 183, 190, 212, 218, 275, 283, 284, 288, 339, 407, 449, 464, 497, 545, 545, 567, 591, 769, 914], "ζ = 1/2": [-176, 55, 88, 108, 113, 114, 117, 121, 135, 167, 180, 183, 188, 227, 233, 297, 316, 326, 362, 366, 387, 399, 458, 503, 509, 512, 549, 587, 790, 899]}, "(0, 0, ζ)": {"ζ = 0": [-44, -44, 0, 0, 0, 138, 138, 141, 141, 154, 159, 163, 163, 222, 222, 229, 248, 266, 266, 326, 425, 441, 481, 481, 561, 562, 562, 581, 798, 916], "ζ = 1/2*": [47, 47, 117, 117, 120, 129, 129, 145, 154, 169, 169, 172, 199, 199, 217, 276, 276, 295, 295, 339, 437, 452, 452, 452, 517, 550, 550, 595, 845, 873], "ζ = 1": [-124, 78, 78, 94, 94, 116, 116, 129, 162, 188, 188, 197, 212, 252, 252, 352, 352, 354, 360, 360, 390, 390, 437, 448, 465, 529, 529, 608, 835, 885]}}, "density_of_states": {"bin_width_cm-1": 50, "percent_of_modes": [1, 7, 17, 12, 11, 9, 6, 6, 4, 7, 5, 9, 0, 0, 0, 1, 2, 3, 1], "percent_imaginary": 2.0}, "mean_frequency_cm-1": null, "zero_point_energy_meV_per_atom": null, "vibrational_entropy_J_per_K_mol_atoms": null, "isochoric_heat_capacity_J_per_K_mol_atoms": null}, "ground_state": {"method": "r²SCAN", "program": "our DFT code", "energy_above_hull_meV_per_atom": 48, "magnetic_order": "none"}, "notes_on_the_results": {"notes": ["There are imaginary modes at 3 of the 4 wavevectors that were calculated. The lowest calculated mode is 256i cm⁻¹ at Γ. It has 37% of its kinetic energy on O, 35% on N and 26% on Ta, and moves the atoms mostly along c. N moves furthest. So the crystal would distort at 0 K.", "The optical frequencies at Γ are without the shift of the longitudinal modes, which takes none above the highest.", "The sums over the modes don't count as values, since they need every mode to be real. With every imaginary mode, which is 2.0% of all, taken as a real one of the same size, the sums over the zone give a mean frequency of 318 cm⁻¹, a zero-point energy of 59.1 meV per atom, and at 298 K an entropy of 22.8 and a heat capacity of 20.0 J/(K·mol of atoms). The lowest gap in the spectrum runs from 608 to 731 cm⁻¹.", "The remaining notes are on the crystal's structure and ground state.", "The crystal lies 48 meV per atom above another structure of this formula, one from the Materials Project in space group Pmc2_1."]}, "run_times": {"this_property": ["Our DFT code, r²SCAN single point, 9 runs (10 atoms, 6×6×6 k-mesh): 9 to 29 s each on 4 vCPUs (AMD EPYC), summing to 3.6 min.", "Our DFT code, r²SCAN single point, 17 runs (20 atoms, 108 k-points): 14 to 19 s each on 16 vCPUs (AMD EPYC), summing to 4.5 min.", "Our DFT code, r²SCAN DFPT permittivity and Born charges with their ground state (10 atoms, 200 k-points, 8×8×8 k-mesh for the density and further k-points of its own for the field's response): 27 s on 16 vCPUs (AMD EPYC).", "phonopy, phonon spectrum and thermal properties from given force constants (10 atoms): 3 s on 4 vCPUs (AMD EPYC).", "phonopy, phonon density of states from given force constants (10 atoms): 2 s on 4 vCPUs (AMD EPYC).", "phonopy, phonon dispersion from given force constants (10 atoms): 1 s on 4 vCPUs (AMD EPYC).", "Together these used 94 vCPU-minutes."]}}